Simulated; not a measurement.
{"formula": "K8PbTe6", "space_group": "I-42m", "property": "optical response and colour of a metal", "method": {"name": "r²SCAN+rVV10", "program": "dft", "known_error": "In our tests on 21 metals, its reflectance near 633 nm missed the measured one by 4 percentage points in the median, but by 19 to 28 in copper, TiN and AuAl₂, and in an earlier test by 38 in VN."}, "notes": ["The spectrum is that of independent particles, without local fields or spin–orbit coupling. The free electrons' damping isn't calculated, but taken as 0.1 eV. The transitions between bands are smeared by 0.1 eV, and their lifetimes, which would smooth peaks and dips, are left out.", "A reflectance is a flat surface's at normal incidence, and the colour is that of its mirror reflection in daylight. They and ε are means over polarisations. The film is free-standing and has that mean ε, and the sunlight is AM1.5G. The sphere is far smaller than the wavelength, and a value for a range is a mean over photon energy. The dip is the lowest clear local minimum from 390 to 750 nm, and its place is only rough.", "The lowest plasmon is taken as the first energy at which ε₁ rises through zero with an ε₂ under 2, or under 5 if that zero is sharp. The strongest peak of energy loss can lie far higher."], "caution": "Some of these results are doubtful; see the notes after them.", "structure": {"cell": {"a": 13.326, "c": 6.194}, "sites": [["K", "16j", 0.0862, 0.2749, 0.2601], ["Pb", "2a", 0, 0, 0], ["Te", "4c", 0, 0.5, 0], ["Te", "8i", 0.1506, 0.1506, 0.7662]], "relaxed_in": "r²SCAN+rVV10", "starting_structure": "a guess, made by putting other elements into another crystal's structure, and relaxing or resizing it with learned potentials"}, "values": {"unscreened_plasma_energy_of_free_electrons_eV": 2.25, "least_unscreened_plasma_energy_over_polarisations_eV": 0.7, "polarisation_of_plasmon_and_onset": "along c", "lowest_plasmon_eV": 1.76, "interband_onset_eV": null, "width_of_clear_window_above_plasmon_eV": 0.37, "reflectance_percent": {"450 nm": 24, "550 nm": 20, "633 nm": 14, "650 nm": 14}, "permittivity_at_633_nm": {"ε1": 5.3, "ε2": 0.2}, "dip_in_reflectance": {"wavelength_nm": 510, "reflectance_percent": 13}, "interband_ε2": {"0.5 eV": 0.07, "0.75 eV": 0.88, "1 eV": 0.67, "1.25 eV": 0.31, "1.5 eV": 0.3, "2 eV": 0.19, "3 eV": 4.7, "5 eV": 7.5}, "colour_CIELAB": {"L*": 49, "a*": 5, "b*": -8, "C*": 9}, "sunlight_absorbed_by_an_opaque_piece_percent": 73, "daylight_through_a_10_nm_film_percent": 79, "width_of_hyperbolic_range_eV": 1.34, "absorption_of_a_small_sphere_in_water_um2_per_um3": {"400 to 700 nm": 6.2, "700 to 1350 nm": 13}, "mean_interband_ε2_from_800_to_2500_nm": 0.49}, "ground_state": {"method": "r²SCAN+rVV10", "program": "dft", "energy_above_hull_meV_per_atom": 0, "magnetic_order": "none"}, "notes_on_the_results": {"notes": ["The free electrons' plasma energy is 2.25 eV (0.7 across c and 3.8 along c). The plasmon is given for light polarised along c, where the crystal conducts best. With the transitions between bands, the lowest plasmon lies at 1.76 eV, where that polarisation's ε₁ rises through zero and ε₂, with the free electrons' part, is 0.59. By axis, the lowest plasmons are: none under 8 eV (a zero at 0.27 eV is too damped) across c and 1.76 eV along c.", "Up to 8 eV, the mean ε₂ of the transitions between bands has 5 peaks, of which the lowest in energy and the most prominent are 1.1 at 0.8 eV, 3.5 at 2.2 eV, 5.5 at 2.9 eV and 7.8 at 5.0 eV. For light polarised along c, the ε₂ of the transitions between bands is already over 1 at 0.3 eV, the lowest energy that is looked at, so no onset is given. But it falls under 1 higher up. Counting only energies below 5 eV, it stays there longest from 1.11 eV, and that stretch ends at 2.13 eV. It stays under 1 from the plasmon up to 2.13 eV, which is a clear window of 0.37 eV.", "At 633 nm, by axis, ε is 7.3 + 0.15i across c and 1.4 + 0.31i along c. Depending on the polarisation, it reflects 21% across c and 1% along c, a contrast of 20 points.", "Between 0.5 and 5 eV, a small sphere of it in water absorbs with its most prominent peak at 1.35 eV, where its cross-section for each volume is 49 μm² per μm³ and ε is −3.5 + 0.98i for the polarisation that absorbs most. The sphere's plasmon needs ε₁ near −3.5 and a small ε₂.", "From 0.32 eV to 1.66 eV the crystal is hyperbolic: ε₁ is negative for one polarisation and positive for another, and in both larger in size than ε₂. The loss matters least at 0.64 eV, where ε is 5.2 + 0.35i across c and −31 + 5.5i along c. Its lower end is set by the positive ε₁, and just beyond it ε is 1.2 + 1.5i across c. Its upper end is set by the negative ε₁, and just beyond it ε is −0.64 + 0.68i along c.", "Its free electrons move almost only along one direction. Such a metal often opens a gap by a Peierls distortion, which needs a larger cell or less symmetry than the relaxation allows."]}, "run_times": {"this_property": ["r²SCAN+rVV10 single point with independent-particle optics (15 atoms, 160 k-points, 80-point k-mesh for the optics, 237 bands, k·p interpolation between the k-points): 55 s on 16 vCPUs (AMD EPYC)."]}}